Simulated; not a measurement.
{"material": "amorphous Sm₂O₃ on 4H-SiC", "family": "amorphous insulators on GaN and silicon carbide", "design": {"channel": "4H-SiC", "host": "Sm", "guest": null, "share": 0.4, "nitrogen": 0}, "what": "one cell of amorphous Sm₂O₃", "formula": "Sm38O57", "method": "Quenched from the melt with the learned potential PET-MAD, which also gave the vibrations, and relaxed with its cell in r²SCAN (our DFT code). The gap with vibrations is from one snapshot, so its difference from the gap at rest is noisy. A gap is at Γ. It passes over one filled level for every 20 anions, and up to as many empty ones that are spread over fewer than ten atoms. The optical permittivity is from r²SCAN in VASP.", "check_against_measurements": {"summary": "Barriers for holes were compared with 18 photoemission values from three groups, mostly of simple oxides on GaN. A change of insulator within one group's values was 0.63 eV off, against 1.03 eV for predicting no change, but among the metal oxides alone it was hardly better than predicting no change. Barriers for electrons failed the same check (1.6 eV off, no better than no change), and oxynitrides, the interface's own dipole and the other properties are unchecked.", "properties": {"barrier for holes": {"bar": "missed, with an error in a change of 0.63 eV, where 0.5 was allowed and predicting no change gives 1.03", "least_change_taken_as_resolved": "0.65 eV"}}, "failed": {"barrier for electrons": "an error in a change of 1.63 eV, against a bar of 0.50 and 1.60 for predicting no change"}}, "known_limit": "Against 12 measured cases on GaN and SiC, ten of this method's conduction edges were within about 0.8 eV, as often high as low. MgO's was about 3 eV too low, and that of an oxide of Al and Ti 1.5 eV too high. So a change in the barrier for electrons between insulators was no better than predicting none. Where our DFT code holds a lanthanide's 4f shell in the core, it uses pslibrary's PAW files with an added f projector. That projector was set by agreement with VASP, so a repeat in VASP isn't wholly independent.", "caveats": ["The learned potential treated Sm as Y. DFT has Sm with its 4f shell in the core, so the edges leave out any 4f levels.", "By our own rule, a cell is partly crystallised if its cations' strongest Bragg peak is over half a perfect crystal's. Glassy ones have 0.15 to 0.4 of it, and some lie between.", "The hybrid's gaps of these glasses can miss those of real films by about 2 eV either way. Silica's is 9.9 eV against a measured 8.9 (Afanas'ev and Stesmans, 2000), and MgO's barriers on GaN are 2.3 eV for holes and 0.1 for electrons, against a measured 1.2 and 2.8 (Supardan and colleagues, 2019)."], "quench_ps": 13.8, "partly_crystallised": true, "density_g_cm3": 6.952, "optical_permittivity_zz": 4.038, "gap_ev": {"r2scan": 3.273, "hse06": 4.271, "dielectric_dependent_pbe0": 4.986, "dielectric_dependent_pbe0_with_vibrations": 5.014}, "cations": {"Sm": {"anions_around": 6.026, "median_bond_angstrom": 2.358}}, "largest_force_left_ev_angstrom": 0.014, "structure_from_learned_potential": {"lattice_angstrom": [[11.323, 0.0, 0.0], [0.0, 11.323, 0.0], [0.0, 0.0, 11.323]], "sites_fractional": [["O", 0.9903, 0.3759, 0.9198], ["Sm", 0.8701, 0.7993, 0.5075], ["Sm", 0.4594, 0.0318, 0.019], ["O", 0.7826, 0.9442, 0.8789], ["Sm", 0.2501, 0.1359, 0.7852], ["Sm", 0.3784, 0.8083, 0.2424], ["O", 0.7799, 0.4749, 0.876], ["O", 0.2513, 0.4477, 0.1628], ["Sm", 0.9326, 0.0077, 0.7597], ["O", 0.5368, 0.4993, 0.9072], ["Sm", 0.8265, 0.6257, 0.2663], ["Sm", 0.4716, 0.0012, 0.5034], ["Sm", 0.7734, 0.0946, 0.0007], ["O", 0.4101, 0.6358, 0.1231], ["O", 0.2021, 0.2937, 0.4219], ["Sm", 0.6733, 0.8516, 0.7512], ["O", 0.9973, 0.3899, 0.6673], ["Sm", 0.7143, 0.9225, 0.2497], ["Sm", 0.7559, 0.0917, 0.5087], ["O", 0.9754, 0.5277, 0.1747], ["O", 0.543, 0.7191, 0.827], ["O", 0.7179, 0.5807, 0.096], ["O", 0.1023, 0.0724, 0.6685], ["O", 0.1136, 0.0394, 0.1342], ["Sm", 0.9969, 0.9401, 0.2719], ["O", 0.4241, 0.199, 0.895], ["Sm", 0.6626, 0.3913, 0.0182], ["Sm", 0.1575, 0.9058, 0.0059], ["Sm", 0.4056, 0.5016, 0.2701], ["O", 0.0753, 0.0824, 0.4038], ["O", 0.8018, 0.9327, 0.6279], ["Sm", 0.8883, 0.499, 0.5457], ["O", 0.351, 0.032, 0.6527], ["Sm", 0.8564, 0.308, 0.7851], ["Sm", 0.1814, 0.9637, 0.5274], ["O", 0.5393, 0.9813, 0.835], ["Sm", 0.2277, 0.6091, 0.0453], ["O", 0.2332, 0.8026, 0.63], ["O", 0.9295, 0.1441, 0.8911], ["Sm", 0.9159, 0.532, 0.9981], ["O", 0.4477, 0.6782, 0.3606], ["O", 0.8735, 0.8033, 0.2029], ["O", 0.3703, 0.1561, 0.1584], ["O", 0.5126, 0.368, 0.1455], ["Sm", 0.5889, 0.6787, 0.4915], ["Sm", 0.5413, 0.2026, 0.2576], ["O", 0.1909, 0.2494, 0.9317], ["O", 0.8757, 0.1691, 0.636], ["O", 0.0605, 0.8368, 0.4391], ["O", 0.741, 0.4007, 0.6471], ["O", 0.844, 0.9699, 0.3922], ["Sm", 0.2079, 0.1521, 0.2812], ["O", 0.7121, 0.5237, 0.4238], ["Sm", 0.3844, 0.8663, 0.7607], ["Sm", 0.5577, 0.1597, 0.7708], ["O", 0.9748, 0.6016, 0.4046], ["O", 0.7323, 0.6849, 0.639], ["O", 0.5229, 0.8592, 0.1195], ["O", 0.526, 0.8459, 0.6018], ["O", 0.3008, 0.979, 0.9087], ["O", 0.7081, 0.2426, 0.3709], ["O", 0.2432, 0.5349, 0.402], ["O", 0.6149, 0.0994, 0.112], ["Sm", 0.0331, 0.2237, 0.0307], ["Sm", 0.8728, 0.2406, 0.2674], ["O", 0.9486, 0.3506, 0.4216], ["Sm", 0.3131, 0.4074, 0.5355], ["Sm", 0.142, 0.6686, 0.5018], ["Sm", 0.5628, 0.6788, 0.0237], ["O", 0.8208, 0.2975, 0.0938], ["Sm", 0.3499, 0.3247, 0.0272], ["O", 0.0498, 0.8798, 0.8516], ["O", 0.2108, 0.7832, 0.1445], ["O", 0.2892, 0.7257, 0.8745], ["Sm", 0.3888, 0.5759, 0.7892], ["O", 0.4992, 0.5075, 0.6216], ["O", 0.5927, 0.0275, 0.3596], ["Sm", 0.056, 0.2357, 0.5501], ["O", 0.5816, 0.1596, 0.5802], ["O", 0.861, 0.0621, 0.1752], ["O", 0.0643, 0.2696, 0.213], ["Sm", 0.1117, 0.7203, 0.7709], ["O", 0.717, 0.7653, 0.3804], ["O", 0.2919, 0.4737, 0.9142], ["Sm", 0.0932, 0.4416, 0.3041], ["O", 0.2319, 0.2942, 0.6736], ["O", 0.3204, 0.971, 0.3793], ["Sm", 0.139, 0.4161, 0.8034], ["O", 0.4571, 0.3539, 0.3982], ["O", 0.6904, 0.2361, 0.8802], ["Sm", 0.6581, 0.542, 0.7507], ["O", 0.228, 0.5492, 0.67], ["O", 0.9887, 0.674, 0.6275], ["Sm", 0.6239, 0.3674, 0.4966], ["O", 0.073, 0.6038, 0.918]]}, "structure_after_r2scan": {"lattice_angstrom": [[11.639, 0.642, -0.127], [0.642, 11.87, -0.196], [-0.127, -0.196, 11.493]], "sites_fractional": [["O", 0.9842, 0.3873, 0.9209], ["Sm", 0.8824, 0.8014, 0.4857], ["Sm", 0.4591, 0.0242, 0.0217], ["O", 0.7523, 0.0095, 0.8422], ["Sm", 0.2623, 0.1367, 0.7825], ["Sm", 0.3586, 0.8069, 0.2459], ["O", 0.7712, 0.4809, 0.8797], ["O", 0.2507, 0.4523, 0.1649], ["Sm", 0.9318, 0.021, 0.7501], ["O", 0.531, 0.5099, 0.915], ["Sm", 0.8259, 0.6244, 0.2626], ["Sm", 0.472, 0.006, 0.5041], ["Sm", 0.7872, 0.1128, 0.012], ["O", 0.3937, 0.6366, 0.1292], ["O", 0.2081, 0.281, 0.4252], ["Sm", 0.6788, 0.8503, 0.7418], ["O", 0.9917, 0.3919, 0.6715], ["Sm", 0.7239, 0.93, 0.2419], ["Sm", 0.7486, 0.0885, 0.5087], ["O", 0.9787, 0.5268, 0.1618], ["O", 0.5368, 0.7191, 0.8195], ["O", 0.7112, 0.5928, 0.0957], ["O", 0.103, 0.0771, 0.6697], ["O", 0.1243, 0.0409, 0.1314], ["Sm", 0.0142, 0.9215, 0.2578], ["O", 0.4307, 0.1852, 0.8953], ["Sm", 0.6688, 0.403, 0.0293], ["Sm", 0.1645, 0.9066, 0.9958], ["Sm", 0.4021, 0.5015, 0.276], ["O", 0.0648, 0.0871, 0.3941], ["O", 0.8083, 0.9244, 0.623], ["Sm", 0.8872, 0.5146, 0.5537], ["O", 0.3388, 0.0108, 0.6424], ["Sm", 0.8541, 0.3147, 0.7849], ["Sm", 0.1806, 0.9578, 0.5272], ["O", 0.5318, 0.9606, 0.8381], ["Sm", 0.2113, 0.6092, 0.0545], ["O", 0.2311, 0.7933, 0.6352], ["O", 0.9386, 0.1502, 0.8944], ["Sm", 0.9078, 0.5542, 0.9876], ["O", 0.4334, 0.678, 0.37], ["O", 0.8812, 0.7927, 0.2094], ["O", 0.3772, 0.1641, 0.1604], ["O", 0.5176, 0.3668, 0.1458], ["Sm", 0.5966, 0.6919, 0.4792], ["Sm", 0.549, 0.2034, 0.2584], ["O", 0.196, 0.2618, 0.9288], ["O", 0.8682, 0.1734, 0.6324], ["O", 0.0715, 0.8304, 0.4324], ["O", 0.7484, 0.4126, 0.6405], ["O", 0.8508, 0.9668, 0.3877], ["Sm", 0.2162, 0.1392, 0.281], ["O", 0.7116, 0.5312, 0.4135], ["Sm", 0.3859, 0.8574, 0.7601], ["Sm", 0.5897, 0.1359, 0.7925], ["O", 0.9757, 0.6001, 0.404], ["O", 0.7327, 0.6721, 0.6383], ["O", 0.488, 0.8552, 0.1189], ["O", 0.5401, 0.8519, 0.5981], ["O", 0.2993, 0.9792, 0.903], ["O", 0.7182, 0.236, 0.3756], ["O", 0.2473, 0.515, 0.4059], ["O", 0.6252, 0.0748, 0.1104], ["Sm", 0.0406, 0.2388, 0.0289], ["Sm", 0.8975, 0.2169, 0.2875], ["O", 0.9512, 0.3586, 0.4224], ["Sm", 0.322, 0.3887, 0.539], ["Sm", 0.1525, 0.6607, 0.5049], ["Sm", 0.5396, 0.6799, 0.0222], ["O", 0.8264, 0.281, 0.112], ["Sm", 0.3564, 0.3231, 0.0275], ["O", 0.0313, 0.883, 0.8598], ["O", 0.182, 0.7913, 0.1539], ["O", 0.2789, 0.7291, 0.8875], ["Sm", 0.3771, 0.5707, 0.792], ["O", 0.4937, 0.4895, 0.6285], ["O", 0.597, 0.0369, 0.3631], ["Sm", 0.0613, 0.2399, 0.5512], ["O", 0.5739, 0.1374, 0.5996], ["O", 0.8704, 0.0433, 0.1769], ["O", 0.07, 0.2685, 0.2171], ["Sm", 0.1042, 0.7247, 0.7721], ["O", 0.7146, 0.7732, 0.3727], ["O", 0.2906, 0.4753, 0.9173], ["Sm", 0.0921, 0.437, 0.3057], ["O", 0.2291, 0.2901, 0.6714], ["O", 0.3151, 0.9701, 0.3772], ["Sm", 0.1359, 0.4194, 0.8058], ["O", 0.4664, 0.3483, 0.3962], ["O", 0.6927, 0.2582, 0.8924], ["Sm", 0.6445, 0.5468, 0.7494], ["O", 0.2224, 0.5416, 0.6699], ["O", 0.9917, 0.6813, 0.6214], ["Sm", 0.6373, 0.3838, 0.4873], ["O", 0.0666, 0.6046, 0.9082]]}, "run_times": ["r²SCAN and HSE06 on the channel's crystal in our DFT code (8 atoms): 8 s on 16 vCPUs (Intel Xeon).", "melt, quench and vibrations of the glass with PET-MAD, 6 runs (95 atoms): 1,280 to 1,773 s each on 4 vCPUs (AMD EPYC).", "r²SCAN relaxation of the glass in our DFT code, 6 runs (95 atoms): 160 to 521 s each on 16 vCPUs (AMD EPYC, Intel Xeon).", "levels of the glass in our DFT code, once with HSE06 and twice with dielectric-dependent PBE0, 6 runs (95 atoms): 225 to 435 s each on 16 vCPUs (AMD EPYC, Intel Xeon).", "melt and quench of the insulator on the channel with PET-MAD, 10 runs (270 atoms): 891 to 1,647 s each on 16 vCPUs (AMD EPYC, Intel Xeon).", "r²SCAN relaxation of the stack in our DFT code, 10 runs (366 atoms): 288 to 755 s each on 16 vCPUs (AMD EPYC, Intel Xeon)."]}